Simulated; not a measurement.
{"formula": "Ge3Te2Se", "space_group": "C2/m", "property": "Seebeck coefficient against doping and temperature", "of": {"carriers": "holes"}, "method": {"name": "Boltzmann equation at a constant relaxation time, on HSE06's bands with spin–orbit coupling, as our own script fitted them to its levels and r²SCAN's", "program": "The DFT code and BoltzTraP2 26.3.1", "known_error": "In our tests on five undoped semimetals at 300 K, it had the wrong sign in two, and missed the measured coefficients by 8 to 79 μV/K, while it gave another, Fe₂VAl, a false gap of about 1 eV. In later tests with the DFT code on ScAs and WSi₂, whose bands overlap by over 1 eV, it had the right signs, and missed their small coefficients by up to 7 μV/K. In our tests on 16 doped crystals with gaps under 1 eV in r²SCAN, it missed 66 measured coefficients by 20 μV/K in the median, and nine in ten by under 70."}, "notes": ["BoltzTraP2 interpolated the bands from 776 k-points that symmetry leaves distinct, and misses further points near the edges by about 10 meV.", "The undoped values hang on the gap, and the coefficient above all on the assumption that electrons and holes have the same relaxation time. At 300 K they hold only for a perfect crystal, since a real one's defects can outnumber so few carriers.", "Each mass is that of one parabolic band with as many holes and the same conductivity or Seebeck coefficient. Those are of the holes alone, and count the undoped crystal's own among them.", "The values without an axis are for grains of all orientations side by side. In so low a symmetry the axes are the conductivity's principal ones, which are found anew at each doping and temperature.", "While one sign of carrier conducts, the coefficient depends on how the relaxation time changes with energy, and not on its length. The second set of values has scattering in proportion to the density of states, which in doped crystals missed measurements by more, nearly always falling short, and sometimes had the wrong sign.", "Doping only moves the Fermi level in the static crystal's bands, which is crude at 10²¹ per cm³. Phonon drag and polarons are left out, and whether the crystal can be so doped or so heated isn't calculated.", "The remaining notes are on the crystal's structure and ground state.", "The ground state's two gaps alone don't show whether spin–orbit coupling has inverted the bands.", "With spin–orbit coupling a gap in r²SCAN+rVV10 is usually too narrow, unless the bands are inverted, so it needn't be nearer the real one than the gap without."], "caution": "The crystal's structure or ground state is in some doubt; see the notes after the results.", "values": {"net_doping_per_cm3": [1e+18, 1e+19, 1e+20, 1e+21], "seebeck_coefficient_microvolt_per_K": {"300 K": [234, 105, 85, 33], "600 K": [318, 234, 158, 65], "900 K": [135, 268, 214, 92]}, "seebeck_coefficient_with_scattering_by_density_of_states_microvolt_per_K": {"300 K": [117, 27, -28, 9], "600 K": [223, 85, -13, 9], "900 K": [178, 143, 27, 4]}, "seebeck_coefficient_by_axis_microvolt_per_K": {"best conducting": {"300 K": [220, 100, 89, 33], "600 K": [316, 227, 159, 65], "900 K": [123, 268, 215, 94]}, "second": {"300 K": [222, 100, 84, 33], "600 K": [306, 227, 156, 65], "900 K": [146, 259, 216, 92]}, "third": {"300 K": [277, 116, 83, 33], "600 K": [337, 251, 158, 64], "900 K": [137, 277, 212, 90]}}, "conductivity_over_relaxation_time_1e18_per_ohm_m_s": {"300 K": [0.65, 5.0, 27, 170], "600 K": [0.55, 3.8, 25, 160], "900 K": [2.1, 3.5, 22, 140]}, "conductivity_over_relaxation_time_by_axis_1e18_per_ohm_m_s": {"best conducting": {"300 K": [0.75, 5.3, 29, 180], "600 K": [0.59, 4.0, 26, 160], "900 K": [2.2, 3.6, 22, 150]}, "second": {"300 K": [0.74, 5.2, 27, 170], "600 K": [0.58, 3.9, 25, 150], "900 K": [2.2, 3.6, 22, 140]}, "third": {"300 K": [0.45, 4.5, 26, 170], "600 K": [0.47, 3.5, 25, 150], "900 K": [2.1, 3.4, 22, 140]}}, "undoped_seebeck_coefficient_microvolt_per_K": {"300 K": 252, "600 K": 153, "900 K": 105}, "undoped_seebeck_coefficient_with_scattering_by_density_of_states_microvolt_per_K": {"300 K": 490, "600 K": 264, "900 K": 181}, "undoped_seebeck_coefficient_by_axis_microvolt_per_K": {"best conducting": {"300 K": 258, "600 K": 137, "900 K": 92}, "second": {"300 K": 310, "600 K": 176, "900 K": 116}, "third": {"300 K": 144, "600 K": 144, "900 K": 106}}, "undoped_conductivity_over_relaxation_time_1e18_per_ohm_m_s": {"300 K": 0.0031, "600 K": 0.29, "900 K": 2.1}, "undoped_conductivity_over_relaxation_time_by_axis_1e18_per_ohm_m_s": {"best conducting": {"300 K": 0.0036, "600 K": 0.31, "900 K": 2.1}, "second": {"300 K": 0.0035, "600 K": 0.31, "900 K": 2.1}, "third": {"300 K": 0.0021, "600 K": 0.26, "900 K": 2.0}}, "undoped_carriers_of_each_sign_per_cm3": {"300 K": 3200000000000000.0, "600 K": 4.8e+17, "900 K": 5.1e+18}, "fermi_level_below_the_valence_band_top_eV": {"300 K": [0.02, 0.12, 0.27, 0.48], "600 K": [-0.06, 0.07, 0.23, 0.47], "900 K": [-0.07, -0.01, 0.18, 0.45]}, "conductivity_mass_in_electron_masses": {"300 K": [0.044, 0.057, 0.1, 0.16], "600 K": [0.065, 0.075, 0.11, 0.18], "900 K": [0.1, 0.1, 0.13, 0.2]}, "seebeck_mass_in_electron_masses": {"300 K": [0.13, 0.18, 0.65, 1.1], "600 K": [0.24, 0.3, 0.71, 1.1], "900 K": [0.5, 0.53, 0.79, 1.1]}, "highest_power_factor_over_relaxation_time_1e10_W_per_m_K2_s": {"300 K": 38, "600 K": 96, "900 K": 150}, "doping_at_that_power_factor_per_cm3": {"300 K": 4e+20, "600 K": 4e+20, "900 K": 4e+20}, "seebeck_coefficient_at_that_power_factor_microvolt_per_K": {"300 K": 70, "600 K": 110, "900 K": 138}, "with_a_coefficient_of_at_least_100_microvolt_per_K": {"highest_power_factor_over_relaxation_time_1e10_W_per_m_K2_s": {"300 K": 5.5}, "doping_at_that_power_factor_per_cm3": {"300 K": 1e+19}, "seebeck_coefficient_at_that_power_factor_microvolt_per_K": {"300 K": 101}}, "gap_of_these_bands_eV": 0.31}, "structure": {"cell": {"a": 7.139, "b": 12.375, "c": 7.133, "beta": 109.54}, "sites": [["Ge", "4i", 0.2383, 0, 0.7408], ["Ge", "8j", 0.2489, 0.1714, 0.2613], ["Te", "2a", 0, 0, 0], ["Te", "2d", 0, 0.5, 0.5], ["Te", "4g", 0, 0.3373, 0], ["Se", "4h", 0, 0.1682, 0.5]], "relaxed_in": "r²SCAN+rVV10", "starting_structure": "a calculated one from the Alexandria database"}, "ground_state": {"method": "r²SCAN+rVV10", "program": "dft", "energy_above_hull_meV_per_atom": 73, "magnetic_order": "none"}, "notes_on_the_results": {"notes": ["The bands are r²SCAN's, corrected by a fit to HSE06's own levels at 50 k-points. Near the edges the fit misses a point that is left out of it by about 10 meV, on average.", "The bands have a gap of 0.31 eV, against a gap of 0.06 eV in r²SCAN with spin–orbit coupling. HSE06 was made self-consistent on a thin k-mesh, which can widen a narrow gap by about 0.05 eV.", "Within 0.3 eV of their top, the valence bands have maxima at the zone-boundary point k = (0, 1, 0) (one valley), at Γ (one valley, 0.04 eV lower), at the zone-boundary point k = (0.5, 0.5, −0.5) (2 valleys, 0.04 eV lower), at a point near k = (0.47, 0, 0.32) (2 valleys, 0.23 eV lower) and further off at other points. Here k is in the reciprocal axes of the conventional cell. Near the conduction band's bottom the fit misses one of HSE06's own levels by 26 meV. Valleys with a barrier of under 15 meV between them count as one.", "The undoped crystal's own electrons and holes change the coefficient by 10 μV/K or more up to 10¹⁸ per cm³ at 600 K and up to 10¹⁹ at 900 K, and the second set's often at heavier doping and lower temperature too. Those values hang on the gap, and on giving electrons and holes the same relaxation time.", "The highest power factor is sought among the dopings of 10¹⁷ to 10²¹ per cm³ that give the coefficient the carriers' own sign, and leave the Fermi level within 0.5 eV of the gap. At 300 K its coefficient is under 100 μV/K in size, so the carriers' own conduction of heat would leave a poor thermoelectric.", "The remaining notes are on the crystal's structure and ground state.", "Another structure of this formula, one from OQMD in space group P3m1, lies 28 meV per atom below the crystal.", "In r²SCAN+rVV10, a gap as narrow as this crystal's is often half the real one, or less."]}, "run_times": {"this_property": ["r²SCAN single point, 2 runs (12 atoms): 10 s (36 k-points) and 20 s (135 k-points) on 4 vCPUs (AMD EPYC).", "r²SCAN single point with band energies, 4 runs (12 atoms, 100 k-points): from 9 s (bands at 32 k-points) to 20 s (bands at 150 k-points) on 16 vCPUs (AMD EPYC), summing to 48 s.", "r²SCAN single point with band energies (12 atoms, 100 k-points, bands at 8 k-points): 16 s on 4 vCPUs (AMD EPYC).", "r²SCAN+SOC single point with band energies, 16 runs (12 atoms, 4×4×4 k-mesh): from 22 s (bands at 8 k-points) to 1.8 min (bands at 81 k-points) on 16 vCPUs (Intel Xeon), summing to 15 min.", "Gaussian-process model of a hybrid's correction to the bands, 4 runs: 3 to 4 s each on 4 vCPUs (AMD EPYC), summing to 15 s.", "HSE06+SOC single point with band energies, 6 runs (12 atoms, 18 k-points, light settings): from 53 s (bands at 9 k-points) to 3.0 min (bands at 6 k-points) on 32 vCPUs, summing to 13 min.", "BoltzTraP2, band interpolation and Boltzmann transport (12 atoms, 14 bands, 776 irreducible k-points): 30 s on 4 vCPUs (AMD EPYC).", "BoltzTraP2, band interpolation and search for valleys (12 atoms, 14 bands, 776 irreducible k-points): 30 s on 4 vCPUs (AMD EPYC).", "Together these used 11 vCPU-hours."]}}